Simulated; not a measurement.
{"formula": "Co2Sc3B2N3", "space_group": "I4/mmm", "property": "electric field gradients and quadrupole couplings", "method": {"name": "r²SCAN", "program": "dft", "known_error": "In our tests on 74 crystals, none a known magnet or with a U, 83 quadrupole couplings lay typically 10% from the measured ones, but small ones can be far off, and in four salts with nearly degenerate d orbitals Fe's Mössbauer splittings were mostly 1.6 to 3 times too large."}, "notes": ["The gradients are for atoms at rest. Vzz is the tensor's principal value of largest size. A coupling is the size of eQVzz/h, for the isotope's tabulated quadrupole moment Q (Stone, IAEA, INDC(NDS)-0833, 2021). A site's number counts its element's sites in the structure's order.", "The gradients are those of the magnetic state, whose order, uneven filling of the orbitals or slight distortion can give a site a gradient or an asymmetry that the structure's symmetry forbids. Where it makes a site's atoms differ, the largest is given. An NQR line leaves out the hyperfine field of that order, which would split it."], "caution": "The crystal's structure or ground state is in some doubt; see the notes after the results.", "structure": {"cell": {"a": 3.272, "c": 19.143}, "sites": [["Co", "4d", 0, 0.5, 0.25], ["Sc", "2a", 0, 0, 0], ["Sc", "4e", 0, 0, 0.3828], ["B", "4e", 0, 0, 0.1888], ["N", "2b", 0, 0, 0.5], ["N", "4e", 0, 0, 0.1115]], "relaxed_in": "r²SCAN", "starting_structure": "a calculated one from the Alexandria database"}, "values": {"sites": {"Co": {"Vzz_1e21_V_per_m2": 3.54, "asymmetry": 0.0, "isotope": "59Co", "quadrupole_coupling_size_MHz": 35.9, "highest_NQR_line_MHz": 7.7}, "Sc1": {"Vzz_1e21_V_per_m2": -3.07, "asymmetry": 0.0, "isotope": "45Sc", "quadrupole_coupling_size_MHz": 16.3, "highest_NQR_line_MHz": 3.5}, "Sc2": {"Vzz_1e21_V_per_m2": -1.88, "asymmetry": 0.0, "isotope": "45Sc", "quadrupole_coupling_size_MHz": 9.99, "highest_NQR_line_MHz": 2.14}, "B": {"Vzz_1e21_V_per_m2": -0.86, "asymmetry": 0.0, "Vzz_axis": "along c (towards a neighbouring N)", "isotope": "11B", "quadrupole_coupling_size_MHz": 0.846, "highest_NQR_line_MHz": 0.423}, "N1": {"Vzz_1e21_V_per_m2": -0.22, "asymmetry": 0.0, "isotope": "14N", "quadrupole_coupling_size_MHz": 0.108, "highest_NQR_line_MHz": 0.081}, "N2": {"Vzz_1e21_V_per_m2": -0.69, "asymmetry": 0.0, "isotope": "14N", "quadrupole_coupling_size_MHz": 0.339, "highest_NQR_line_MHz": 0.254}}}, "ground_state": {"method": "r²SCAN", "program": "dft", "energy_above_hull_meV_per_atom": 64, "magnetic_order": "ferromagnetic", "kind_of_order_is_decided_in_this_method": false}, "notes_on_the_results": {"notes": ["By Löwdin's projections, B's p orbital along the axis of Vzz holds 0.87 electrons, and the two across it 0.91 each on average. These counts move charge from anions to cations, so they compare only between sites with like neighbours, and to about 0.03 electron. In our tests an imbalance of under 0.2 electron followed the gradient poorly.", "At Co, Sc1, Sc2, N1 and N2, a coarser mesh of k-points may change the gradient by up to a quarter, or by 0.04 × 10²¹ V/m² where it is small.", "The remaining notes are on the crystal's structure and ground state.", "The magnetic order is undecided, since the lowest states are too close to rank with confidence. DFT often gives a metal weak moments that the real one lacks, so this one's may not be real."]}, "run_times": {"this_property": ["r²SCAN single point with electric field gradients, 2 runs (10 atoms, spin-polarised): 50 s (2,048 k-points) and 57 s (3,888 k-points) on 16 vCPUs (AMD EPYC).", "r²SCAN single point (10 atoms, 1,024 k-points, spin-polarised): 24 s on 16 vCPUs (AMD EPYC).", "Together these used 35 vCPU-minutes."]}}